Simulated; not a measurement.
{"formula": "ThCd2", "space_group": "P6/mmm", "property": "Bader charges", "method": {"name": "r²SCAN, with Bader's analysis of the density", "program": "our DFT code", "known_error": "In our tests on over 100 crystals, our DFT code's and VASP's mean charges of an element differed by 0.01 e in the median, and by about 0.3 e at most, in perchlorates, where our DFT code's match a calculation with all the electrons."}, "notes": ["A Bader charge is not an oxidation state: in a salt it's usually smaller, and in an alloy it also counts how the atoms share the space.", "Our own script averages the atoms' charges, and gives any maximum of the density on a bond between two like atoms of a non-metal or metalloid to those atoms.", "Electrons between the atoms, as in an electride, count as an atom's unless the density has a maximum there.", "The values leave out spin–orbit coupling."], "values": {"mean_charges_e": {"Th": 1.17, "Cd": -0.59}, "mean_basin_volumes_Å3": {"Th": 26.8, "Cd": 24.7}}, "structure": {"cell": {"a": 5.071, "c": 3.422}, "sites": [["Th", "1a", 0, 0, 0], ["Cd", "2d", "1/3", "2/3", 0.5]], "relaxed_in": "r²SCAN", "starting_structure": "a calculated one from the Materials Project"}, "ground_state": {"method": "r²SCAN", "program": "our DFT code", "energy_above_hull_meV_per_atom": 0, "magnetic_order": "none"}, "run_times": {"this_property": ["Our DFT code, r²SCAN single point with Bader charges (3 atoms, 3,211 k-points): 12 s on 4 vCPUs (AMD EPYC)."]}}